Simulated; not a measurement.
{"material": "amorphous Sn₅₃Zn₃₀In₁₇ oxide", "nominal_atomic_percent": {"In": 6.5, "O": 61.76, "Sn": 20.27, "Zn": 11.47}, "how_its_cells_were_made": "The learned potential PET-MAD-S 1.6 cooled 6 melts of about 99 atoms (starting temperature 3300 to 4000 K) at 73 to 88 K/ps, with its pressure corrected to DFT's, to 45% of their starting temperature, and then to 300 K in a few ps. VASP, in r²SCAN+rVV10 without spin, then relaxed each glass's atoms and volume at 0 K. Springs kept the hot anions from pairing. So fast a quench leaves more disorder than a real glass has, and the composition may really crystallise or unmix.", "cell": "Number 3 of 6. One cell's values scatter about the glass's.", "atoms_in_the_cell": {"In": 8, "O": 63, "Sn": 20, "Zn": 11}, "structure": {"method": "A learned potential's quench, last relaxed in r²SCAN+rVV10 by our DFT code.", "cubic_cell_side_angstrom": 10.805, "positions_angstrom": {"In": [[7.85, 5.44, 8.07], [9.82, 0.66, 6.67], [2.54, 6.84, 6.77], [2.12, 10.18, 5.51], [0.56, 4.08, 1.65], [8.61, 1.83, 2.56], [6.99, 3.09, 5.54], [1.69, 1.19, 9.81]], "O": [[0.07, 1.85, 8.28], [3.48, 0.57, 6.74], [0.85, 4.73, 7.55], [9.77, 4.69, 9.43], [0.07, 3.38, 5.58], [1.17, 7.36, 8.38], [2.45, 8.57, 4.19], [10.01, 8.17, 2.31], [5.02, 8.19, 8.55], [0.69, 10.09, 10.06], [9.57, 5.54, 1.53], [8.35, 4.5, 6.28], [3.44, 10.06, 1.42], [7.27, 7.53, 1.56], [9.62, 0.91, 4.24], [9.72, 9.44, 7.27], [6.28, 10.33, 7.81], [8.19, 9.31, 4.47], [5.68, 5.3, 7.63], [3.28, 0.41, 3.99], [5.55, 2.61, 7.09], [0.71, 10.71, 2.36], [2.71, 8.88, 7.02], [8.76, 8.85, 10.06], [8.14, 1.7, 6.68], [7.15, 7.33, 6.25], [3.24, 5.68, 8.44], [6.64, 5.82, 3.71], [4.9, 7.59, 3.06], [9.47, 6.22, 4.38], [0.28, 2.48, 0.15], [1.82, 4.94, 0.13], [10.74, 8.81, 4.79], [2.66, 2.75, 8.61], [3.0, 1.78, 0.59], [1.76, 7.78, 1.75], [3.48, 10.66, 9.48], [5.53, 1.98, 1.35], [3.94, 6.01, 5.27], [7.1, 6.7, 9.57], [2.99, 3.61, 6.09], [4.01, 4.9, 2.09], [4.54, 6.87, 0.34], [9.55, 6.72, 7.26], [8.5, 10.63, 1.88], [6.32, 10.03, 0.01], [0.93, 1.02, 5.9], [5.75, 10.38, 2.92], [1.04, 6.41, 5.42], [10.64, 7.15, 10.38], [7.42, 3.23, 3.52], [7.57, 3.38, 9.04], [6.95, 4.76, 1.23], [8.63, 0.88, 9.18], [8.28, 2.39, 0.58], [5.01, 9.03, 5.28], [5.62, 1.69, 9.7], [1.89, 2.9, 3.09], [4.72, 3.21, 4.25], [1.59, 5.47, 3.07], [4.86, 4.24, 10.01], [9.91, 3.44, 2.96], [6.19, 1.22, 4.92]], "Sn": [[8.41, 4.96, 3.06], [4.2, 3.88, 7.89], [0.77, 5.63, 9.34], [0.9, 7.35, 3.56], [6.49, 3.21, 0.03], [10.29, 5.22, 6.02], [5.62, 7.1, 5.0], [9.5, 2.71, 9.72], [4.27, 9.88, 7.79], [4.03, 9.42, 3.28], [5.69, 6.18, 1.86], [9.86, 9.93, 3.27], [1.38, 2.8, 7.01], [10.57, 8.68, 8.97], [6.87, 1.41, 8.19], [9.0, 8.01, 5.77], [5.06, 6.36, 9.29], [4.66, 0.42, 0.23], [3.16, 4.41, 4.0], [9.04, 7.3, 0.72]], "Zn": [[8.29, 10.71, 10.75], [6.81, 8.79, 9.24], [5.58, 1.78, 3.18], [0.35, 2.18, 4.11], [2.81, 6.37, 1.2], [3.47, 3.66, 0.52], [4.28, 1.69, 5.47], [1.48, 9.48, 0.98], [2.32, 1.08, 2.39], [6.55, 10.2, 4.89], [6.84, 9.35, 1.83]]}}, "density": {"method": "The volume that VASP's r²SCAN+rVV10 gave after the learned potential's quench.", "known_error": "It was 4% from the measured density (root mean square) in 45 oxide glasses and dense films.", "g_per_cm3": 6.61}, "thermal_conductivity": {"method": "Calculated by the harmonic theory of Allen and Feldman, in r²SCAN+rVV10 without spin, by our plane-wave PAW DFT code. That relaxed the cell's atoms again at its volume, to 0.003 eV/Å, and found its force constants by perturbation theory, at 500 eV and Γ. They were interpolated to 4×4×4 wavevectors, with the long-ranged forces of the Born charges. A mode's diffusivity sums its couplings to the others by the heat flux, and we gave that sum's delta function a Gaussian's standard deviation of 1 meV, which is four spacings of the lower half of the modes. The modes have Bose–Einstein statistics, and the structure is frozen at every temperature. Anharmonicity, the long free paths of sound waves, any electrons' heat and a film's interfaces are left out.", "known_error": "It usually reads low, and it failed its check on films. For about 55 bulk oxide glasses at room temperature, it gave a median 0.8 of the measured value, and 0.65 to 1.1 for eight in ten. About a quarter of those were measured as diffusivities, which we multiplied by our own heat capacities. For 19 oxide and nitride films the median was 0.8 too, but that range was 0.5 to 1.6, and it predicted the changes between one laboratory's films no better than assuming none. In–Zn and In–Ga–Zn oxides read 0.45 to 0.75, and no oxide of Hf or Zr could be checked. Other temperatures are nearly unchecked, and the cold values can be much lower still, as Si₃N₄'s was at 100 K.", "at_300_k_w_per_m_k": 0.823, "along_x_y_and_z_at_300_k_w_per_m_k": [0.836, 0.853, 0.779], "by_temperature_w_per_m_k": {"100 K": 0.445, "150 K": 0.594, "200 K": 0.699, "250 K": 0.772, "300 K": 0.823, "400 K": 0.884, "500 K": 0.917, "600 K": 0.937}}, "dielectric_response": {"method": "Perturbation theory in r²SCAN+rVV10 by our DFT code, on a shifted 2×2×2 mesh, with the ions' part from the harmonic modes at Γ. One soft mode can dominate that part in a cell.", "known_error": "These weren't themselves checked against measurements. In 356 oxide cells both constants were a median 2% above those of a method in VASP, whose static constant erred by about 25% against measured oxides. That one was 1.6 to 1.8 times too high for five of nine films with much La or Zr, and only 0.4 to 0.6 of the four highest measured constants, those of Nb₂O₅, SrTa₂O₆, LaLuO₃ and a bismuth borate.", "electronic_dielectric_constant": 4.44, "static_dielectric_constant": 15.6, "mean_born_charges_e": {"In": 3.4, "O": -2.11, "Sn": 4.08, "Zn": 2.2}}, "run_times": ["r²SCAN+rVV10 relaxation, perturbation theory with a field and Allen–Feldman sums in our DFT code (102 atoms): 753 s on 16 vCPUs (AMD EPYC)."]}